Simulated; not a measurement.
{"formula": "ZrIr2Si2", "space_group": "I4/mmm", "property": "orbital make-up of the electronic states", "method": {"name": "r²SCAN, with Löwdin's projections of the states", "program": "our DFT code", "known_error": "In our tests on 61 crystals, our DFT code and VASP agreed within 0.05 eV on a centre and 1 point on a share nine times in ten, but another choice of orbitals often changes a share by 10 to 60% of itself, and typically moves a centre by 0.1 eV, or by 0.3 for an early metal's d and 0.7 for a metal's p."}, "notes": ["Our DFT code projects the states on free atoms' orbitals, made orthogonal by Löwdin's method, and our own script averages over energy, so counts and shares are approximate.", "A shell's centre is the mean energy of the middle 80% of its filled states, over all its element's atoms, and its marks are the means around their 10% and 90% points. Its count includes its share of the bonds, so a formally empty shell has one too.", "Energies are from the Fermi level, and states are counted down to −12 eV, or −17 for Zr 4d and Si 3p. A shell may have gaps between its marks, so its centre is a mean and needn't be a level. Weight in a distant band can pull a mark far out, and the centre too.", "Densities of states are of both spins, and are converged to about 5%, except beside narrow peaks and in dips. Those at the Fermi level are averaged over about 0.1 eV, so beside a steep edge they take in its tail.", "The rest of the states lies in shells that aren't named, such as most elements' outer s, or in no orbital, as between the atoms. Most metals' empty p shells aren't projected on, so their neighbours' counts and shares take in part of that weight.", "These states are calculated without spin–orbit coupling, which would split Ir 5d."], "values": {"filled_shells": {"Zr 4d": {"electrons_per_atom": 3.0, "centre_eV": -2.81, "lower_mark_eV": -7.2, "upper_mark_eV": -0.4}, "Ir 5d": {"electrons_per_atom": 8.1, "centre_eV": -4.0, "lower_mark_eV": -6.9, "upper_mark_eV": -1.6}, "Si 3p": {"electrons_per_atom": 2.9, "centre_eV": -5.05, "lower_mark_eV": -8.2, "upper_mark_eV": -1.9}}, "states_at_the_fermi_level_per_eV_per_atom": 0.31, "mean_states_per_eV_per_atom_in_ranges_from_the_fermi_level": {"−1.5 to 0 eV": 0.39, "−0.3 to 0 eV": 0.33, "0 to 0.3 eV": 0.31, "0 to 1.5 eV": 0.54}, "shares_at_the_fermi_level_percent": {"Zr 4d": 45, "Ir 5d": 31, "Si 3p": 13, "the rest": 12}, "states_at_the_fermi_level_per_eV_per_atom_of_its_element": {"Zr 4d": 0.69, "Ir 5d": 0.24, "Si 3p": 0.1}}, "structure": {"cell": {"a": 3.965, "c": 9.845}, "sites": [["Zr", "2a", 0, 0, 0], ["Ir", "4d", 0, 0.5, 0.25], ["Si", "4e", 0, 0, 0.3831]], "relaxed_in": "r²SCAN", "starting_structure": "a calculated one from the Open Quantum Materials Database"}, "ground_state": {"method": "r²SCAN", "program": "our DFT code", "energy_above_hull_meV_per_atom": 17, "magnetic_order": "none"}, "notes_on_the_results": {"notes": ["Within 1.5 eV of the Fermi level the density of states, per eV and atom and averaged over about 0.1 eV, is highest (1.08) at +1.20 eV. Within 1.5 eV of the Fermi level it is lowest (0.30) at +0.20 eV."]}, "run_times": {"this_property": ["Our DFT code, r²SCAN single point with density of states (5 atoms, 10×10×10 k-mesh, 18×18×18 k-mesh for the density of states): 42 s on 4 vCPUs (Intel Xeon)."]}}